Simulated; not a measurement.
{"material": "amorphous SiO₂/largely crystalline HfO₂ with an oxide layer of 75% W and 25% Yb", "family": "dipole layers between amorphous silica and largely crystalline hafnia", "design": {"dopant": "W", "codopant": "Yb", "share": 25}, "added_cations_1e14_per_cm2": {"W": 5.44, "Yb": 1.81}, "method": "Learned potentials made this structure. NEP89 quenched the two films, and PET-MAD relaxed them, and then, with every mass set to 25 u, melted the middle of the stack at 5000 K, held it at 3200 K for 4.5 ps, cooled it to 1400 K in 9 ps and then to 100 K, and relaxed it. r²SCAN in VASP at 420 eV (PAW, Γ point, dipole correction) then relaxed it for up to 12 steps, towards 0.12 eV/Å. Atoms tagged 0 stayed where the potentials put them, and those tagged 2 moved as one body. A threshold shift is the vacuum step of a blank, which is the same stack with a layer of HfO₂, less this stack's. The learned potential is poor for open 4f shells, so it melted Lu in place of Yb, and only the DFT relaxation tells the two apart. There Yb is trivalent, with its 4f electrons held in the core, so their levels are left out of the gap. Our DFT code has no PAW file of Eu, Gd or Yb with 4f in the core, so VASP calculated these cells. The undoped ones are our DFT code's.", "check_against_measurements": "This method missed its check: for six elements, differences between mean shifts were 0.32 V off, where 0.25 was allowed and predicting no change gives 0.44. That supports a large change's direction, and not its size. The other quantities are unchecked. No measured shift was compared for W. No measured shift was compared for Yb.", "limits": "There is no silicon channel, gate metal or fixed charge, and the layer was put at the interface by hand. The potentials have no explicit long-range electrostatics. PET-MAD's energies favour large dipoles more than r²SCAN's do, so it probably exaggerates differences between layers. The slab's free faces can set its gap. The melt's height is fixed by an assumed volume for each oxide, which the added thickness mostly repeats.", "note": "This is one small glass. Its step scatters from glass to glass by 0.6 to 1.2 V, depending on the layer, so only the mean of many is a prediction. A state's shares are of its weight inside VASP's PAW spheres, and another division would give other shares.", "zero_of_the_shifts": "The blank only adds HfO₂ to HfO₂, which should shift nothing, yet its vacuum step lies 0.26 ± 0.05 V from that of the stack with no layer, for an unknown cause. So the zero of these shifts is unsure by about that much, and those from the blank were mostly more negative than the measured ones. This layer's mean shift is negative from the blank and positive from the stack with no layer, so the calculation doesn't show which way it moves a threshold.", "threshold_shift_of_all_cells_V": {"mean": -0.183, "standard_error": 0.09, "cells": 126, "mean_from_the_stack_with_no_layer": 0.083}, "r2SCAN": {"vacuum_step_hafnia_less_silica_eV": -1.84, "slab_gap_eV": 3.168, "highest_filled_state_shares": {"O": 0.91, "Si": 0.0, "Hf": 0.05, "W": 0.01, "Yb": 0.02}, "lowest_empty_state_shares": {"O": 0.19, "Si": 0.0, "Hf": 0.05, "W": 0.76, "Yb": 0.01}, "threshold_shift_V": 0.842, "largest_force_left_eV_per_angstrom": 0.312, "dopants": {"W": {"effective_coordination_number": 4.4, "oxygen_bond_angstrom": 1.834, "share_of_its_oxygens_on_Si": 0.08, "share_of_its_oxygens_on_Hf": 0.48}, "Yb": {"effective_coordination_number": 5.26, "oxygen_bond_angstrom": 2.225, "share_of_its_oxygens_on_Si": 0.17, "share_of_its_oxygens_on_Hf": 0.58}}, "Si_O_Si_bridges": 46, "oxygens_on_one_Si": 4, "O_O_bonds": 0}, "structure_from_the_learned_potentials": {"cell_angstrom": [10.5, 10.5, 31.0], "elements": "O O Si Si Si Si O Si O O O Si O O O O O O O O Si Si Si Si O O O O O O O Si O O O O O O Si O Si O O O Si Si Si Si O O Si Si Si O O O Si O O O O O O Si Si Si O O O O O O Hf O O O Hf O Hf O O Hf Hf O Hf O O O O Hf O Hf Hf O O O O O O O O O O O O O O O O Hf O O Hf Hf O Hf O O O O Hf Hf Hf O Hf Hf Hf Hf O O O O O O Hf O O O O Hf Hf O O Hf O O O O O O O O W O O O O W Yb W O O O W Yb W O O O O O O W", "tags": "01000011111001110101001001000010001001101101101111101111101100010011000011211122222122212221112211222121211111121222211212121221121122211211212111111111111111111111111111111", "positions_angstrom": [[1.488, 1.186, 7.236], [3.523, 1.526, 10.022], [5.208, 3.607, 6.581], [2.001, 6.512, 8.802], [0.108, 1.765, 7.931], [2.524, 10.424, 7.011], [9.354, 3.455, 11.377], [8.04, 1.011, 12.246], [3.631, 3.287, 11.893], [2.978, 0.615, 12.374], [7.234, 2.36, 12.655], [10.142, 4.735, 8.231], [2.964, 9.984, 8.529], [9.336, 8.469, 10.652], [4.398, 9.661, 10.651], [7.5, 10.314, 13.206], [0.076, 7.246, 5.437], [0.592, 6.79, 11.936], [6.92, 10.474, 6.449], [4.973, 9.512, 13.102], [5.449, 0.636, 6.783], [6.545, 5.991, 6.722], [4.276, 4.747, 11.893], [3.738, 6.014, 6.446], [5.057, 3.62, 8.197], [6.809, 4.098, 10.323], [7.717, 6.801, 5.966], [5.443, 2.107, 6.104], [2.614, 6.814, 5.613], [1.752, 9.341, 6.079], [2.384, 7.161, 10.183], [5.653, 4.68, 9.26], [9.348, 0.839, 7.422], [1.266, 7.563, 7.805], [6.85, 8.651, 11.219], [9.539, 5.99, 7.41], [3.376, 6.123, 8.03], [2.638, 8.486, 12.347], [8.355, 4.493, 10.632], [9.103, 8.836, 6.552], [3.683, 9.69, 12.132], [10.468, 1.706, 9.562], [10.342, 3.314, 7.451], [9.665, 1.154, 12.224], [6.099, 3.116, 13.582], [9.23, 7.217, 6.366], [2.878, 1.958, 11.456], [6.518, 9.09, 12.753], [4.587, 5.188, 10.352], [8.93, 4.436, 9.164], [10.329, 2.177, 11.127], [4.172, 0.146, 9.408], [2.196, 7.037, 11.779], [4.314, 3.22, 20.302], [8.604, 5.953, 11.296], [6.445, 5.467, 17.642], [9.541, 7.221, 11.707], [7.96, 9.428, 8.646], [1.345, 2.443, 11.532], [7.828, 0.44, 10.717], [6.523, 4.466, 6.155], [3.907, 4.44, 6.018], [3.986, 0.092, 6.263], [8.006, 9.371, 10.262], [1.427, 7.761, 6.189], [8.323, 10.082, 7.22], [5.588, 4.526, 12.866], [3.205, 5.891, 12.336], [5.176, 6.732, 6.255], [1.083, 5.178, 8.842], [6.45, 5.825, 8.373], [5.37, 0.556, 8.402], [7.691, 1.565, 21.432], [10.428, 10.074, 17.602], [7.534, 4.235, 23.741], [9.264, 0.306, 21.93], [7.064, 7.254, 18.257], [9.214, 5.514, 21.913], [7.534, 8.016, 25.12], [0.539, 6.77, 23.538], [4.034, 4.241, 23.75], [5.785, 5.352, 24.024], [4.032, 8.019, 25.125], [4.376, 8.712, 20.828], [5.784, 0.108, 24.032], [0.534, 4.24, 23.75], [9.284, 1.47, 25.512], [7.389, 0.559, 19.563], [2.283, 1.475, 25.52], [4.034, 2.771, 25.144], [5.784, 1.472, 25.51], [0.384, 6.815, 21.328], [7.686, 7.0, 21.517], [7.047, 3.325, 20.778], [2.284, 9.167, 25.556], [2.284, 3.92, 25.563], [1.734, 3.036, 18.586], [7.037, 7.714, 16.208], [9.28, 3.916, 25.562], [0.537, 9.494, 23.74], [4.026, 1.522, 23.557], [2.366, 5.531, 21.835], [2.282, 6.725, 25.503], [9.501, 8.405, 15.69], [7.532, 1.518, 23.555], [9.474, 2.793, 21.513], [9.839, 1.575, 19.376], [5.791, 5.988, 21.935], [7.65, 5.846, 19.873], [2.477, 4.311, 20.128], [4.067, 5.636, 19.746], [4.022, 6.77, 23.539], [5.705, 9.802, 19.661], [0.536, 8.017, 25.125], [5.786, 9.163, 25.552], [2.284, 0.113, 24.038], [7.534, 9.49, 23.734], [2.021, 2.726, 21.303], [5.781, 0.659, 21.736], [4.032, 9.494, 23.74], [0.448, 1.326, 21.354], [0.534, 2.77, 25.144], [3.882, 1.652, 21.437], [9.285, 6.72, 25.492], [9.05, 4.252, 20.202], [9.284, 5.351, 24.024], [2.284, 5.357, 24.029], [4.039, 6.786, 21.391], [8.376, 9.073, 18.204], [5.787, 3.917, 25.562], [10.434, 3.748, 16.413], [2.365, 0.293, 21.956], [5.782, 6.723, 25.49], [0.536, 1.522, 23.557], [7.534, 2.768, 25.14], [5.57, 8.739, 18.028], [6.825, 8.246, 20.216], [9.283, 9.161, 25.55], [0.465, 5.103, 20.02], [5.972, 4.154, 19.172], [9.286, 0.107, 24.033], [9.376, 8.015, 21.589], [7.532, 6.764, 23.536], [4.87, 2.178, 15.971], [5.087, 0.328, 16.211], [9.016, 6.684, 17.674], [0.216, 7.791, 19.392], [5.476, 2.933, 17.749], [8.575, 5.718, 15.06], [1.026, 10.37, 19.984], [4.313, 6.742, 16.307], [8.137, 3.691, 18.547], [8.294, 7.434, 14.852], [2.234, 5.344, 17.322], [2.851, 2.806, 15.982], [6.641, 3.352, 15.129], [6.62, 7.959, 13.904], [8.933, 0.492, 18.272], [5.137, 8.794, 15.78], [1.63, 3.726, 16.948], [3.005, 8.627, 15.158], [8.383, 1.439, 16.943], [1.087, 7.587, 16.875], [2.561, 9.444, 20.102], [8.051, 4.142, 16.538], [10.123, 8.142, 17.769], [2.04, 5.973, 14.657], [3.865, 0.406, 19.784], [2.741, 8.75, 18.553], [2.096, 8.002, 21.244], [4.879, 2.15, 13.947], [9.013, 7.736, 13.143], [2.612, 7.044, 15.88]]}, "structure_after_r2SCAN": {"cell_angstrom": [10.5, 10.5, 31.0], "elements": "O O Si Si Si Si O Si O O O Si O O O O O O O O Si Si Si Si O O O O O O O Si O O O O O O Si O Si O O O Si Si Si Si O O Si Si Si O O O Si O O O O O O Si Si Si O O O O O O Hf O O O Hf O Hf O O Hf Hf O Hf O O O O Hf O Hf Hf O O O O O O O O O O O O O O O O Hf O O Hf Hf O Hf O O O O Hf Hf Hf O Hf Hf Hf Hf O O O O O O Hf O O O O Hf Hf O O Hf O O O O O O O O W O O O O W Yb W O O O W Yb W O O O O O O W", "tags": "01000011111001110101001001000010001001101101101111101111101100010011000011211122222122212221112211222121211111121222211212121221121122211211212111111111111111111111111111111", "positions_angstrom": [[1.488, 1.186, 7.236], [3.535, 1.525, 10.035], [5.208, 3.607, 6.581], [2.001, 6.512, 8.802], [0.108, 1.765, 7.931], [2.524, 10.424, 7.011], [9.379, 3.462, 11.378], [8.047, 1.006, 12.254], [3.657, 3.27, 11.945], [3.054, 0.609, 12.392], [7.239, 2.354, 12.662], [10.142, 4.735, 8.231], [2.964, 9.984, 8.529], [9.35, 8.466, 10.683], [4.434, 9.654, 10.637], [7.546, 10.317, 13.242], [0.076, 7.246, 5.437], [0.625, 6.802, 11.971], [6.92, 10.474, 6.449], [5.02, 9.462, 13.093], [5.449, 0.636, 6.783], [6.545, 5.991, 6.722], [4.298, 4.734, 11.942], [3.738, 6.014, 6.446], [5.057, 3.62, 8.197], [6.821, 4.105, 10.324], [7.717, 6.801, 5.966], [5.443, 2.107, 6.104], [2.614, 6.814, 5.613], [1.752, 9.341, 6.079], [2.389, 7.157, 10.182], [5.653, 4.68, 9.26], [9.348, 0.839, 7.422], [1.266, 7.563, 7.805], [6.902, 8.611, 11.3], [9.539, 5.99, 7.41], [3.376, 6.123, 8.03], [2.672, 8.495, 12.338], [8.367, 4.495, 10.641], [9.103, 8.836, 6.552], [3.744, 9.677, 12.129], [10.483, 1.716, 9.563], [10.342, 3.314, 7.451], [9.669, 1.15, 12.209], [6.162, 3.106, 13.666], [9.23, 7.217, 6.366], [2.905, 1.949, 11.479], [6.572, 9.072, 12.841], [4.599, 5.162, 10.386], [8.936, 4.448, 9.172], [10.348, 2.178, 11.129], [4.172, 0.146, 9.408], [2.227, 7.046, 11.778], [4.566, 2.853, 20.442], [8.638, 5.952, 11.314], [6.652, 5.177, 17.813], [9.567, 7.218, 11.738], [7.96, 9.428, 8.646], [1.366, 2.412, 11.551], [7.803, 0.416, 10.734], [6.523, 4.466, 6.155], [3.907, 4.44, 6.018], [3.986, 0.092, 6.263], [8.006, 9.349, 10.278], [1.427, 7.761, 6.189], [8.323, 10.082, 7.22], [5.602, 4.502, 12.941], [3.22, 5.897, 12.359], [5.176, 6.732, 6.255], [1.083, 5.178, 8.842], [6.45, 5.825, 8.373], [5.37, 0.556, 8.402], [7.956, 1.22, 21.604], [10.71, 9.631, 17.797], [7.782, 3.897, 23.897], [9.521, -0.028, 22.107], [7.266, 6.966, 18.413], [9.444, 5.141, 22.068], [7.782, 7.678, 25.276], [0.787, 6.432, 23.694], [4.282, 3.903, 23.906], [6.033, 5.014, 24.18], [4.28, 7.681, 25.281], [4.583, 8.34, 21.004], [6.032, -0.23, 24.188], [0.782, 3.902, 23.906], [9.532, 1.132, 25.668], [7.68, 0.145, 19.797], [2.531, 1.137, 25.676], [4.282, 2.433, 25.3], [6.032, 1.134, 25.666], [0.612, 6.424, 21.463], [7.924, 6.608, 21.665], [7.322, 2.951, 20.88], [2.532, 8.83, 25.712], [2.532, 3.582, 25.719], [1.917, 2.669, 18.769], [7.184, 7.436, 16.356], [9.528, 3.578, 25.718], [0.785, 9.156, 23.896], [4.274, 1.184, 23.713], [2.626, 5.15, 21.997], [2.53, 6.387, 25.659], [9.647, 8.161, 15.822], [7.78, 1.18, 23.711], [9.713, 2.438, 21.656], [10.108, 1.249, 19.526], [6.032, 5.612, 22.104], [7.91, 5.492, 20.01], [2.724, 3.951, 20.273], [4.297, 5.284, 19.924], [4.27, 6.432, 23.695], [5.954, 9.464, 19.925], [0.784, 7.68, 25.281], [6.034, 8.825, 25.708], [2.532, -0.225, 24.194], [7.782, 9.152, 23.89], [2.278, 2.361, 21.45], [6.026, 0.307, 21.899], [4.28, 9.157, 23.896], [0.689, 0.993, 21.519], [0.782, 2.432, 25.3], [4.116, 1.303, 21.591], [9.533, 6.382, 25.648], [9.273, 3.881, 20.315], [9.532, 5.013, 24.18], [2.532, 5.02, 24.185], [4.275, 6.415, 21.558], [8.653, 8.637, 18.429], [6.035, 3.579, 25.718], [10.626, 3.512, 16.602], [2.614, -0.059, 22.12], [6.03, 6.385, 25.646], [0.784, 1.184, 23.713], [7.782, 2.43, 25.296], [5.851, 8.558, 18.218], [7.004, 7.845, 20.395], [9.531, 8.823, 25.706], [0.7, 4.703, 20.206], [6.231, 3.792, 19.288], [9.534, -0.231, 24.189], [9.612, 7.631, 21.662], [7.78, 6.426, 23.692], [5.065, 1.962, 16.049], [5.276, 0.107, 16.21], [9.178, 6.283, 17.719], [0.48, 7.276, 19.464], [5.719, 2.637, 17.842], [8.677, 5.563, 15.014], [1.199, 9.958, 20.205], [4.575, 6.497, 16.751], [8.367, 3.381, 18.626], [8.393, 7.303, 14.92], [2.474, 5.008, 17.631], [3.046, 2.463, 16.194], [6.791, 3.281, 15.199], [6.704, 8.012, 14.081], [9.209, 0.067, 18.491], [5.303, 8.556, 16.01], [1.827, 3.415, 17.14], [3.282, 8.102, 15.202], [8.587, 0.92, 17.14], [1.257, 7.144, 16.842], [2.783, 9.087, 20.277], [8.236, 4.098, 16.652], [10.367, 7.715, 17.861], [2.636, 5.289, 14.922], [4.102, 0.043, 19.963], [2.929, 8.414, 18.699], [2.319, 7.603, 21.385], [4.961, 2.115, 14.052], [9.058, 7.702, 13.2], [2.928, 6.566, 16.074]]}, "run_times": ["melt and quench of 2 cells with the learned potential PET-MAD, 64 runs (173 atoms): 2,274 to 6,916 s each on 4 vCPUs (AMD EPYC, Intel Xeon).", "r²SCAN relaxation in VASP, 128 runs (173 atoms): 1,358 to 14,206 s each on 16 vCPUs (AMD EPYC, Intel Xeon).", "HSE06 single point in VASP, 4 runs (173 atoms): 2,264 to 3,886 s each on 16 vCPUs (AMD EPYC, Intel Xeon)."]}